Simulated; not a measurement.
{"formula": "ScAlO3", "space_group": "R-3", "property": "Bader charges", "method": {"name": "r²SCAN, with Bader's analysis of the density", "program": "our DFT code", "known_error": "In our tests on over 100 crystals, our DFT code's and VASP's mean charges of an element differed by 0.01 e in the median, and by about 0.3 e at most, in perchlorates, where our DFT code's match a calculation with all the electrons."}, "notes": ["A Bader charge is not an oxidation state: in a salt it's usually smaller, and in an alloy it also counts how the atoms share the space.", "Our own script averages the atoms' charges, and gives any maximum of the density on a bond between two like atoms of a non-metal or metalloid to those atoms.", "The remaining notes are on the crystal's structure and ground state.", "The gap in r²SCAN is typically 20 to 30% too narrow, by our tests."], "structure": {"cell": {"a": 5.031, "c": 13.729}, "sites": [["Sc", "6c", 0, 0, 0.1382], ["Al", "6c", 0, 0, 0.347], ["O", "18f", 0.0189, 0.3776, 0.9221]], "relaxed_in": "r²SCAN", "starting_structure": "a calculated one from the Open Quantum Materials Database"}, "values": {"mean_charges_e": {"Sc": 2.08, "Al": 2.59, "O": -1.56}, "mean_basin_volumes_Å3": {"Sc": 8.3, "Al": 3.3, "O": 12.8}}, "ground_state": {"method": "r²SCAN", "program": "our DFT code", "energy_above_hull_meV_per_atom": 70, "magnetic_order": "none"}, "notes_on_the_results": {"notes": ["The remaining notes are on the crystal's structure and ground state.", "Another structure of this formula, a measured one (COD 1544886) in space group Pnma, lies 55 meV per atom below the crystal."]}, "run_times": {"this_property": ["Our DFT code, r²SCAN single point with Bader charges (10 atoms, 432 k-points): 11 s on 4 vCPUs (AMD EPYC)."]}}